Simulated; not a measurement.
{"formula": "Ga3AlP4", "space_group": "I-42m", "property": "point defect", "of": {"defect": "Si on Ga's site", "site": ["Ga", "2a", 0, 0, 0]}, "method": {"name": "DD-RSH-CAM supercell at one k-point, with the atoms held where r²SCAN left them after a search in PBEsol, and corrected for its size", "program": "VASP 6.6.1, with our DFT code for the band gap and the permittivities, and pydefect 0.10.1 for the correction", "known_error": "Seventeen donors' levels were 0.19 eV from measured ones on average, but the six deeper than 0.1 eV were 0.4 off and the worst 1.7."}, "notes": ["The remaining notes are on the crystal's structure and ground state.", "The gap in r²SCAN is typically 20 to 30% too narrow, by our tests."], "caution": "Some of these results are doubtful; see the notes after them.", "values": {"stable_charges": null, "transition_levels": null}, "structure": {"cell": {"a": 5.459, "c": 10.918}, "sites": [["Ga", "2a", 0, 0, 0], ["Ga", "4d", 0, 0.5, 0.25], ["Al", "2b", 0, 0, 0.5], ["P", "8i", 0.2503, 0.2503, 0.375]], "relaxed_in": "r²SCAN", "starting_structure": "a calculated one from the Alexandria database"}, "ground_state": {"method": "r²SCAN", "program": "our DFT code", "energy_above_hull_meV_per_atom": 3, "magnetic_order": "none"}, "notes_on_the_results": {"notes": ["Charges from +1 to −3 were calculated, in a supercell of 48 atoms whose images lie 10.2 Å apart. There, at one mean-value k-point, away from Γ, VASP relaxed 21 defect structures with PBEsol, and then, with r²SCAN, the best at each charge that the defect held. A relaxation stops, often at its first step in the second functional, once it is predicted to gain under 4 meV more in the first or 8 meV in the second, and that gain is counted. One that runs out of steps may have up to 50 meV left. The size correction (after Kumagai and Oba) uses a static permittivity of 10.9. Of two sites it is on the one that is lowest at a charge of +1, by 0.01 eV in PBEsol. Its other charges were started only there, and on another site its levels may differ.", "VASP then ran DD-RSH-CAM on three of the defect's structures and on the perfect cell, with the atoms held. Those are the states that were stable in r²SCAN or might become so, and the hybrid hasn't tested any other charge. The valence-band top is the perfect cell's highest level, moved by r²SCAN's step from its k-point to the true top, and the gap of 2.4 eV is DD-RSH-CAM's by our DFT code. DD-RSH-CAM's share of exact exchange falls from 100% at short range to 11% at long range, which is the inverse of the crystal's electronic permittivity, and is half way between at 0.4 Å.", "Its levels in DD-RSH-CAM aren't settled, since at a charge of 0 a carrier has a wide orbital, which in so small a cell gains up to 0.2 eV too much by exchange with itself.", "Counting from the valence-band top, the study from r²SCAN's energies, in HSE06's gap of 2.3 eV, has (+1/0) shallow, about 0.044 eV from the conduction-band bottom by a hydrogen-like model.", "These further numbers aren't settled. By DD-RSH-CAM's own states, at +1, 0 and −1, (+1/0) lies 0.06 eV below the conduction-band bottom. The energy of so spread an electron depends on the cell. At its one k-point, the perfect crystal's lowest empty level lies 0.49 eV above the conduction-band bottom, and the electron gains up to 0.21 eV by exchange with itself."]}, "run_times": {"this_property": ["Our DFT code, r²SCAN DFPT permittivity and Born charges with their ground state (8 atoms, 5×5×5 k-mesh, further k-points of its own for the field's response): 18 s on 16 vCPUs (Intel Xeon).", "Our DFT code, RPA@r²SCAN dielectric matrix at one q-point with its ground state (8 atoms, 4 k-points, 679 empty bands, 150 eV screening cutoff): 6 s on 16 vCPUs (AMD EPYC).", "Our DFT code, DD-RSH-CAM single point (8 atoms, 75 k-points): 15 s on 16 vCPUs (AMD EPYC).", "Our DFT code, DD-RSH-CAM's screened stand-in single point with band energies (8 atoms, 75 k-points, bands at 3 k-points): 38 s on 16 vCPUs (AMD EPYC).", "Our DFT code, r²SCAN single point (8 atoms, 75 k-points): 3 s on 4 vCPUs (AMD EPYC 9R45).", "Our DFT code, HSE06 single point with band energies (8 atoms, 75 k-points, bands at 3 k-points): 34 s on 16 vCPUs (AMD EPYC).", "Our DFT code, r²SCAN single point with band energies (8 atoms, 147 k-points, bands at 4 k-points): 13 s on 4 vCPUs (Intel Xeon Platinum 8259CL).", "Our DFT code, r²SCAN DFPT Γ-point phonons, permittivity and Born charges with their ground state (8 atoms, 5×5×5 k-mesh, further k-points of its own for the field's response): 97 s on 4 vCPUs (Intel Xeon Platinum 8259CL).", "pydefect, finite-size charge corrections, 24 runs: 2 to 3 s each on 4 vCPUs (AMD EPYC), summing to 52 s.", "Its runs, timed or not, include those on the perfect crystal, and the semilocal search for the defect's structures."]}}